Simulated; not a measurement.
{"formula": "C4H6O3", "space_group": "P2_1/c", "property": "orbital make-up of the electronic states", "method": {"name": "r²SCAN+rVV10, with Löwdin's projections of the states", "program": "our DFT code", "known_error": "In our tests on 61 crystals, our DFT code and VASP agreed within 0.05 eV on a centre and 1 point on a share nine times in ten, but another choice of orbitals often changes a share by 10 to 60% of itself, and typically moves a centre by 0.1 eV, or by 0.3 for an early metal's d and 0.7 for a metal's p."}, "notes": ["Our DFT code projects the states on free atoms' orbitals, made orthogonal by Löwdin's method, and our own script averages over energy, so counts and shares are approximate.", "A shell's centre is the mean energy of the middle 80% of its filled states, over all its element's atoms, and its marks are the means around their 10% and 90% points. Its count includes its share of the bonds, so a formally empty shell has one too.", "What a shell has below the lowest energy that is counted, as in the 2s bands of N, O and F, is left out, so its count can be short.", "Energies are from the valence-band top, and states are counted down to −12 eV. A shell may have gaps between its marks, so its centre is a mean and needn't be a level. Weight in a distant band can pull a mark far out, and the centre too.", "The shares of the highest filled and the lowest empty state are means over any states that are degenerate with them. Those within 0.3 eV can differ, since a flatter band nearby can outweigh that state.", "The rest of the states lies in shells that aren't named, such as most elements' outer s, or in no orbital, as between the atoms.", "The remaining notes are on the crystal's structure and ground state.", "In a crystal of molecules, the gap in r²SCAN+rVV10 was typically 35 to 45% narrower than by G₀W₀ in our tests."], "caution": "The crystal's structure or ground state is in some doubt; see the notes after the results.", "structure": {"cell": {"a": 5.952, "b": 11.22, "c": 7.704, "beta": 126.14}, "sites": [["C", "4e", 0.0758, 0.2123, 0.3257], ["C", "4e", 0.1178, 0.0938, 0.2585], ["C", "4e", 0.2312, 0.7367, 0.3094], ["C", "4e", 0.291, 0.5274, 0.2664], ["H", "4e", 0.0574, 0.0952, 0.0942], ["H", "4e", 0.1625, 0.2101, 0.4962], ["H", "4e", 0.1819, 0.2176, 0.8015], ["H", "4e", 0.2873, 0.6838, 0.7621], ["H", "4e", 0.3297, 0.0608, 0.3643], ["H", "4e", 0.3203, 0.7424, 0.4801], ["O", "4e", 0.0511, 0.5022, 0.2349], ["O", "4e", 0.3741, 0.6397, 0.2852], ["O", "4e", 0.432, 0.0532, 0.7724]], "relaxed_in": "r²SCAN+rVV10", "starting_structure": "a measured one from the Crystallography Open Database"}, "values": {"filled_shells": {"C 2p": {"electrons_per_atom": 2.6, "centre_eV": -4.42, "lower_mark_eV": -8.5, "upper_mark_eV": -1.2}, "H 1s": {"electrons_per_atom": 0.7, "centre_eV": -4.31, "lower_mark_eV": -9.6, "upper_mark_eV": -0.9}, "O 2p": {"electrons_per_atom": 4.6, "centre_eV": -3.05, "lower_mark_eV": -8.6, "upper_mark_eV": -0.2}}, "shares_within_0.3_eV_of_the_valence_band_top_percent": {"O 2p": 82, "C 2p": 10, "H 1s": 5, "the rest": 2}, "shares_within_0.3_eV_of_the_conduction_band_bottom_percent": {"C 2p": 51, "O 2p": 30, "H 1s": 8, "the rest": 10}, "shares_of_the_highest_filled_state_percent": {"O 2p": 82, "C 2p": 11, "H 1s": 5, "the rest": 2}, "shares_of_the_lowest_empty_state_percent": {"C 2p": 51, "O 2p": 28, "H 1s": 10, "the rest": 11}}, "ground_state": {"method": "r²SCAN+rVV10", "program": "our DFT code", "energy_above_hull_meV_per_atom": 209, "magnetic_order": "none"}, "notes_on_the_results": {"notes": ["The remaining notes are on the crystal's structure and ground state.", "Its volume ends 8% smaller than in the measured structure from which it began. The calculation leaves out thermal and zero-point expansion.", "Learned potentials relaxed some other structures of this formula and put them higher, and DFT didn't calculate them, so one may still be lower."]}, "run_times": {"this_property": ["Our DFT code, r²SCAN+rVV10 single point with density of states (52 atoms, 60 k-points, 450-point k-mesh for the density of states): 95 s on 16 vCPUs (Intel Xeon)."]}}